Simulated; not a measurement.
{"formula": "Cs2CeCu2Se4", "space_group": "C2/m", "property": "band gap", "method": {"name": "HSE06, without phonons or spin–orbit coupling, but for the values that name the coupling", "program": "dft", "known_error": "In our three tests on gaps that end in an empty f level, HSE06 without spin–orbit coupling lay 0 to 1.1 eV above the measured optical gap."}, "notes": ["The change that spin–orbit coupling makes to the gap is from HSE06 made self-consistent with it.", "Coordinates of k are in the reciprocal axes of the conventional cell.", "The remaining notes are on the crystal's structure and ground state.", "r²SCAN leaves the 4f electron of trivalent Ce at the Fermi level, which can make an insulator a metal. A partly filled 4f shell has several states in r²SCAN, and a calculation can end in one that is up to 0.1 eV per atom above the lowest."], "caution": "The crystal's structure or ground state is in some doubt; see the notes after the results.", "structure": {"cell": {"a": 15.109, "b": 4.163, "c": 8.326, "beta": 108.1}, "sites": [["Cs", "4i", 0.1402, 0, 0.5603], ["Ce", "2a", 0, 0, 0], ["Cu", "4i", 0.324, 0, 0.018], ["Se", "4i", 0.1969, 0, 0.1527], ["Se", "4i", 0.4784, 0, 0.2251]], "relaxed_in": "r²SCAN+rVV10", "starting_structure": "a calculated one from the Alexandria database"}, "values": {"band_gap_eV": 1.13, "gap_type": "indirect", "valence_top_at": "zone-boundary point k = (0, 0, 0.5)", "conduction_bottom_at": "zone-boundary point k = (0.5, 0.5, 0)", "least_direct_gap_eV": 1.37, "least_direct_gap_at": "zone-boundary point k = (0, 0, 0.5)", "band_gap_with_spin_orbit_eV": 1.01, "least_direct_gap_with_spin_orbit_eV": 1.27}, "ground_state": {"method": "r²SCAN+rVV10", "program": "dft", "energy_above_hull_meV_per_atom": 0, "band_gap_eV": 0.27, "magnetic_order": "none"}, "notes_on_the_results": {"notes": ["The remaining notes are on the crystal's structure and ground state.", "Its Ce comes out tetravalent, with no moment, which is doubtful in a compound without N, O, F or Cl: in our tests Ce was trivalent in all 30 such compounds that had a gap and a measured structure, though most of their formulas ask for that. So the real crystal, if it exists, may have moments on Ce, and then a narrower gap or none, whatever the method's usual error."]}, "run_times": {"this_property": ["HSE06 single point with band energies, 3 runs (9 atoms): from 82 s (48 k-points, bands at 4 k-points) to 2.7 min (80 k-points, bands at 4 k-points) on 16 vCPUs, summing to 5.9 min.", "r²SCAN+SOC single point with band energies (9 atoms, 60 k-points, with a search for the band edges over many further k-points): 15 s on 16 vCPUs (Intel Xeon).", "HSE06+SOC single point with band energies (9 atoms, 48 k-points, bands at 2 k-points): 14 min on 32 vCPUs (Intel Xeon).", "r²SCAN single point, 2 runs (9 atoms): 7 s (36 k-points) and 12 s (160 k-points) on 4 vCPUs.", "r²SCAN single point with band energies (9 atoms, 96 k-points, bands at 179 k-points): 13 s on 16 vCPUs (Intel Xeon).", "r²SCAN single point with band energies (9 atoms, 96 k-points, bands at 40 k-points): 14 s on 4 vCPUs (AMD EPYC).", "Together these used 9.1 vCPU-hours."]}}